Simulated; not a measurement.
{"formula": "BiI3", "space_group": "R-3", "property": "relaxed structure and ground state", "method": {"name": "rev-vdW-DF2", "program": "VASP 6.6.1", "in_general": "The crystal is relaxed with density functional theory in VASP, a plane-wave PAW code, using rev-vdW-DF2, a nonlocal van der Waals functional, with spin. DFT starts from a learned potential's guess (PET-MAD or PET-OMat) where that lies near the starting structure, and from the starting structure too where the guess goes far. A few collinear magnetic orders are tried wherever a moment survives, and the relaxation keeps the starting symmetry unless such an order lowers it. All this is at 0 K, for perfectly ordered crystals, without zero-point energy, spin–orbit coupling or a Hubbard U. VASP gives the energies, forces and stresses, and our own optimiser moves the atoms and the cell, with the stress corrected for the finite cutoff.", "caveats": ["Spin–orbit coupling, which is left out, may narrow this gap. In our tests on 266 insulators with bismuth, pooled over methods from PBE and r²SCAN to hybrids and G₀W₀, it took 0.45 eV off the gap in the median, and up to 1.7."]}, "values": {"volume_Å3_per_atom": 42.89, "density_g_per_cm3": 5.71, "formation_energy_eV_per_atom": -0.445, "band_gap_eV": 2.29, "least_direct_gap_eV": 2.32, "magnetic_order": "none"}, "structure": {"cell": {"a": 7.564, "c": 20.775}, "sites": [["Bi", "6c", 0, 0, 0.1665], ["I", "18f", 0.0009, 0.3354, 0.9207]], "relaxed_in": "rev-vdW-DF2", "starting_structure": "a measured one from the Crystallography Open Database", "before_relaxation": {"space_group": "R-3", "cell": {"a": 7.516, "c": 20.718}, "sites": [["Bi", "6c", 0, 0, 0.1667], ["I", "18f", 0.002, 0.3415, 0.9195]]}}, "measured": ["Measured at an unlisted temperature: a = 7.516 Å and c = 20.718 Å (Zeitschrift für Kristallographie 123, 67, 1966; COD 8104287). The relaxed volume is 1.6% larger. In the measured cell, the relaxed fractional coordinates put every atom within 0.05 Å of its measured place."], "notes_on_the_results": {"notes": ["Relaxed BiI₃: space group R-3, 8 atoms in the primitive cell, 42.89 Å³ per atom, 5.71 g/cm³", "Neighbours: Bi has 6 I (3 at 3.10 and 3 at 3.11 Å) [BiI₆ octahedron]. I has 2 Bi at 3.10 and 3.11 Å (89° apart).", "The strongest bonds, judged by their lengths, form layers, and the shortest contact between those is I–I at 4.13 Å.", "Formation energy: −0.445 eV per atom, from rhombohedral Bi (space group R-3m) and solid I₂ (space group Cmce).", "Magnetism: no moments survive from a start with parallel spins.", "Band gap (rev-vdW-DF2): 2.29 eV, indirect, from a point near k = (0.03, 0.26, 0.29) to a point near k = (0, 0, 1.25). The least direct gap is 2.32 eV, at a point near k = (0, 0, 1). Spin–orbit coupling, which is left out, may narrow this gap. In our tests on 266 insulators with bismuth, pooled over methods from PBE and r²SCAN to hybrids and G₀W₀, it took 0.45 eV off the gap in the median, and up to 1.7. Here k is in the reciprocal axes of the conventional cell."]}, "run_times": {"this_calculation": ["VASP, rev-vdW-DF2 single point (8 atoms, 16 k-points, spin-polarised, light settings): 42 s on 16 vCPUs (AMD EPYC).", "The learned potential PET-OMat, finite-difference Hessian to precondition DFT's relaxation, 2 runs (8 atoms): 10 s each on 4 vCPUs (AMD EPYC).", "VASP, rev-vdW-DF2 relaxation, 2 runs (8 atoms): 2.9 min (4×4×4 k-mesh, 3 steps) and 3.4 min (16 k-points, 5 steps) on 16 vCPUs.", "VASP, rev-vdW-DF2 single point with band energies (8 atoms, 3×3×3 k-mesh, bands at 99 k-points): 1.9 min on 16 vCPUs (AMD EPYC).", "Together these used 2.4 vCPU-hours."]}}